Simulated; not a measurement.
{"formula": "ZrS2", "space_group": "P-3m1", "property": "the electronic and static permittivities, Born charges and optical vibrations at Γ", "method": {"name": "a repeat of the dielectric response, starting from the crystal as relaxed in r²SCAN+rVV10", "program": "VASP 6.6.1", "run_in": "r²SCAN+rVV10", "the_first_calculation_was_run_in": "r²SCAN+rVV10", "as_run": ["VASP calculated the response to a field from finite fields, and the vibrations at Γ from displacements in r²SCAN+rVV10, for the crystal as our DFT code relaxed it."], "by_quantity": ["birefringence: r²SCAN+rVV10, of the electrons alone, at long wavelengths; in size", "refractive index: r²SCAN+rVV10, of the electrons alone, at long wavelengths"], "the_first_calculation_in_general": "Perturbation theory gives the electronic permittivity and, except in most magnets, the Born charges. Where it can't take the ground state's functional, another stands in. Harmonic vibrations give the ions' part. Against measurements, r²SCAN's electronic permittivity was typically 5% off (HSE06's 2%), at worst 31% high or 66% low, and the top frequency 3%. Across 120 crystals, r²SCAN's static permittivity was typically 4% off below 20, and 21% above. Our DFT code gives the electrons' response and force constants. A repeat uses VASP. Our own scripts take slopes where runs give only forces or Berry phases, impose symmetry and sum rules, find the modes, and apply Gonze and Lee's formulas.", "caveats": ["VASP's response to a field is on a fixed k-mesh, and unlike our DFT code's has no test of its own error."]}, "notes": ["VASP calculated the response to a field from finite fields, and the vibrations at Γ from displacements in r²SCAN+rVV10, for the crystal as our DFT code relaxed it.", "VASP's response to a field is on a fixed k-mesh, and unlike our DFT code's has no test of its own error. We set its finite fields up to 2.5 times as strong as those from which VASP warns of tunnelling."], "values": {"electronic_permittivity": 8.06, "static_permittivity": 29.8, "refractive_index": 2.84, "birefringence": 0.822, "lowest_optical_vibration_at_Γ_in_cm⁻¹": 163, "highest_vibration_at_Γ_without_the_longitudinal_shift_in_cm⁻¹": 328, "highest_vibration_at_Γ_with_the_longitudinal_shift_in_cm⁻¹": 350}, "structure": {"cell": {"a": 3.674, "c": 5.86}, "sites": [["Zr", "1a", 0, 0, 0], ["S", "2d", "1/3", "2/3", 0.2462]], "relaxed_in": "r²SCAN+rVV10", "starting_structure": "a calculated one from the Materials Project"}, "notes_on_the_results": {"notes": ["Electronic permittivity ε∞, with the ions held: 9.53 in the plane of a and b and 5.13 along c, with a mean of 8.06. Well below the gap and above the vibrations, the mean gives a refractive index of 2.840, and the birefringence is 0.822, with the lower index for a field along c.", "Born charges in e, as means over directions: Zr +5.13 (principal values +1.97, +6.71 and +6.71), S −2.57 (principal values −3.36, −3.36 and −0.99).", "Static permittivity, with the ions free and the cell held: 41.8 in the plane of a and b and 5.82 along c, with a mean of 29.8. Of the 21.7 that the ions add to the mean, 21.5 comes from the vibration at 163 cm⁻¹ (kinetic energy 59% S and 41% Zr). The polar vibrations' mean frequency, weighted by what each adds and taken over inverse squares, is 164 cm⁻¹.", "Optical vibrations at Γ, without the longitudinal shift, in cm⁻¹: 163* (×2), 255 (×2), 323, 328*. Those marked * are infrared-active. The lowest one's kinetic energy is 59% S and 41% Zr, and the highest one's 59% S and 41% Zr. With the field that a long polar wave brings, the highest frequency in any direction is 350 cm⁻¹."]}, "run_times": {"this_calculation": ["VASP, r²SCAN+rVV10 finite-field permittivity and Born charges with their ground state (3 atoms, 486 k-points): 4.7 h on 16 vCPUs (AMD EPYC).", "VASP, r²SCAN+rVV10 forces in one displaced cell for Γ phonons, 3 runs (3 atoms, 288 k-points): 50 to 66 s each on 16 vCPUs, summing to 3.0 min.", "Together these used 77 vCPU-hours."]}}